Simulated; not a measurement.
{"formula": "Ba2HoSbO6", "space_group": "Fm-3m", "property": "orbital make-up of the electronic states", "method": {"name": "r²SCAN, with Löwdin's projections of the states", "program": "our DFT code", "known_error": "In our tests on 61 crystals, our DFT code and VASP agreed within 0.05 eV on a centre and 1 point on a share nine times in ten, but another choice of orbitals often changes a share by 10 to 60% of itself, and typically moves a centre by 0.1 eV, or by 0.3 for an early metal's d and 0.7 for a metal's p."}, "notes": ["Our DFT code projects the states on free atoms' orbitals, made orthogonal by Löwdin's method, and our own script averages over energy, so counts and shares are approximate.", "A shell's centre is the mean energy of the middle 80% of its filled states, over all its element's atoms, and its marks are the means around their 10% and 90% points. Its count includes its share of the bonds, so a formally empty shell has one too.", "What a shell has below the lowest energy that is counted, as in the 2s bands of N, O and F, is left out, so its count can be short.", "Energies are from the valence-band top, and states are counted down to −12 eV, or −17 for Ba 5p and Sb 5s. A shell may have gaps between its marks, so its centre is a mean and needn't be a level. Weight in a distant band can pull a mark far out, and the centre too.", "The shares of the highest filled and the lowest empty state are means over any states that are degenerate with them. Those within 0.3 eV can differ, since a flatter band nearby can outweigh that state.", "The empty d shell of Ba is projected on for the shares, and not for the counts.", "The d shells of Ba and Ho are wide enough to take in part of the neighbours' states, so their weight in the filled states can be too high.", "These states are calculated without spin–orbit coupling, which would split Ba 5p and Sb 5p.", "The remaining notes are on the crystal's structure and ground state.", "Ho is calculated as trivalent, with its 4f electrons held in the core, so their moment and levels are left out. Its PAW file is pslibrary's, regenerated with an added f projector that was set by agreement with VASP.", "The gap in r²SCAN is usually too narrow, but the 4f levels that are left out, above all Pr's and Tb's, can really lie inside a wide gap, and make the real one narrower still.", "The ground state's values with spin–orbit coupling are our DFT code's without it, plus the changes that VASP finds in r²SCAN, since our DFT code can't add it with our PAW files that hold 4f electrons in the core."], "caution": "Some of these results are doubtful; see the notes after them.", "values": {"filled_shells": {"Ba 5p": {"electrons_per_atom": 5.9, "centre_eV": -10.61, "lower_mark_eV": -10.8, "upper_mark_eV": -10.0}, "Ho 5d": {"electrons_per_atom": 1.4, "centre_eV": -2.49, "lower_mark_eV": -6.9, "upper_mark_eV": -1.2}, "Sb 5s": {"electrons_per_atom": 0.7, "centre_eV": -7.26, "lower_mark_eV": -7.5, "upper_mark_eV": -7.0}, "Sb 5p": {"electrons_per_atom": 1.1, "centre_eV": -4.03, "lower_mark_eV": -4.5, "upper_mark_eV": -3.4}, "O 2p": {"electrons_per_atom": 5.1, "centre_eV": -1.67, "lower_mark_eV": -4.4, "upper_mark_eV": -0.4}}, "shares_within_0.3_eV_of_the_valence_band_top_percent": {"O 2p": 97, "Ba 5d": 2, "the rest": 1}, "shares_within_0.3_eV_of_the_conduction_band_bottom_percent": {"Sb 5s": 26, "O 2p": 23, "the rest": 50}, "shares_of_the_highest_filled_state_percent": {"O 2p": 99, "the rest": 1}, "shares_of_the_lowest_empty_state_percent": {"Sb 5s": 25, "O 2p": 20, "the rest": 55}}, "structure": {"cell": {"a": 8.412}, "sites": [["Ba", "8c", 0.25, 0.25, 0.25], ["Ho", "4a", 0, 0, 0], ["Sb", "4b", 0.5, 0.5, 0.5], ["O", "24e", 0.2632, 0, 0]], "relaxed_in": "r²SCAN", "starting_structure": "a calculated one from the Materials Project"}, "ground_state": {"method": "r²SCAN", "program": "our DFT code", "energy_above_hull_meV_per_atom": 0, "magnetic_order_without_4f_moments": "none"}, "notes_on_the_results": {"notes": ["The highest energy at which Ba 5p holds most of the states is −10.41 eV, and the next band begins 2.70 eV above that.", "The rest of the states lies in shells that aren't named, such as most elements' outer s, or in no orbital, as between the atoms. At the conduction-band bottom it is so large that the named shells are a poor description. Most metals' empty p shells aren't projected on, so their neighbours' counts and shares take in part of that weight."]}, "run_times": {"this_property": ["Our DFT code, r²SCAN single point with density of states, 2 runs (10 atoms, 5×5×5 k-mesh, 12×12×12 k-mesh for the density of states): 8 s each on 16 vCPUs (AMD EPYC).", "Of these, the runs added for the analysis of the shells (methods run: r²SCAN) used 2.1 vCPU-minutes.", "Of these, the runs added for the analysis of the band edges (methods run: r²SCAN) used 2.1 vCPU-minutes.", "A calculation may also rest on runs that weren't added for it."]}}